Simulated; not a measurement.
{"formula": "Rh2ZnGe", "space_group": "Fm-3m", "property": "plasma frequency and Fermi velocity", "method": {"name": "r²SCAN", "program": "The DFT code and BoltzTraP2 26.3.1", "known_error": "In our tests on 28 metals, its plasma frequencies missed the measured ones by 13% in the median and were mostly too high, most of all in the magnets Fe and FeSn, at 1.7 and 2.6 times the measured."}, "notes": ["BoltzTraP2 interpolated the bands from 145 irreducible k-points. The sums over the Fermi surface are at 300 K, without spin–orbit coupling. The plasma frequency is Drude's, unscreened. All electrons are taken to have one mean free path λ, which isn't calculated. Correlations that make electrons heavier are left out."], "structure": {"cell": {"a": 5.995}, "sites": [["Rh", "8c", 0.25, 0.25, 0.25], ["Zn", "4a", 0, 0, 0], ["Ge", "4b", 0.5, 0.5, 0.5]], "relaxed_in": "r²SCAN", "starting_structure": "a calculated one from the Materials Project"}, "values": {"plasma_frequency_eV": 5.18, "rms_fermi_velocity_1e5_m_per_s": 6.54, "resistivity_times_mean_free_path_1e-16_ohm_m2": 13.7}, "ground_state": {"method": "r²SCAN", "program": "dft", "energy_above_hull_meV_per_atom": 49, "magnetic_order": "none"}, "notes_on_the_results": {"notes": ["On their own k-mesh, these sums have 0.32 states per eV and atom at the Fermi level."]}, "run_times": {"this_property": ["r²SCAN single point with band energies, 3 runs (4 atoms, 9×9×9 k-mesh): from 6 s (bands at 56 k-points) to 13 s (bands at 320 k-points) on 4 vCPUs (AMD EPYC), summing to 25 s.", "BoltzTraP2, band interpolation and Boltzmann transport, 2 runs (4 atoms, 4 bands): 8 s (145 irreducible k-points) and 10 s (56 irreducible k-points) on 4 vCPUs (AMD EPYC).", "Together these used 2.9 vCPU-minutes."]}}